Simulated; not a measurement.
{"formula": "Sr3Nb2O8", "space_group": "R-3m", "property": "elastic stiffness", "method": {"name": "r²SCAN, from the stresses under strains of about 1% with the atoms relaxed, at 0 K", "program": "dft", "known_error": "In our tests of r²SCAN on semiconductors and insulators without moments, the bulk modulus was typically 6% from the measured one (167 crystals), and the shear modulus 4%, mostly too high (57)."}, "notes": ["The constants are the independent ones, in Voigt's notation, with x along a and y in the plane of a and b.", "The remaining notes are on the crystal's structure and ground state.", "In a wide-gap oxide of Ti, V, Nb, Ta, Mo or W, the gap in r²SCAN is typically 0 to 15% below the measured edge of absorption, by our tests."], "values": {"bulk_modulus_GPa": null, "shear_modulus_GPa": null, "young_modulus_GPa": null, "poisson_ratio": null, "elastically_stable": false, "elastic_constants_GPa": {"C11": 107, "C12": 47.4, "C13": 72.1, "C33": 221, "C44": -6.2, "C14": -0.2}, "density_g_per_cm3": 4.7}, "structure": {"cell": {"a": 5.927, "c": 20.098}, "sites": [["Sr", "3a", 0, 0, 0], ["Sr", "6c", 0, 0, 0.1945], ["Nb", "6c", 0, 0, 0.404], ["O", "6c", 0, 0, 0.3131], ["O", "18h", 0.1629, 0.8371, 0.1008]], "relaxed_in": "r²SCAN", "starting_structure": "a calculated one from the Alexandria database"}, "ground_state": {"method": "r²SCAN", "program": "dft", "energy_above_hull_meV_per_atom": 62, "magnetic_order": "none"}, "notes_on_the_results": {"notes": ["The crystal is mechanically unstable, and has no moduli: the strain ε₄ lowers its energy."]}, "run_times": {"this_property": ["r²SCAN relaxation in a fixed cell for the elastic constants, 4 runs (13 atoms, 108 k-points, 5 steps): 8 to 11 s each on 16 vCPUs (AMD EPYC), summing to 41 s.", "r²SCAN relaxation in a fixed cell for the elastic constants (13 atoms, 108 k-points, 1 step): 11 s on 4 vCPUs (AMD EPYC).", "Together these used 12 vCPU-minutes."]}}